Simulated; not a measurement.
{"formula": "Y5Al2Bi2", "space_group": "Cmce", "property": "orbital make-up of the electronic states", "method": {"name": "r²SCAN+rVV10, with Löwdin's projections of the states", "program": "our DFT code", "known_error": "In our tests on 61 crystals, our DFT code and VASP agreed within 0.05 eV on a centre and 1 point on a share nine times in ten, but another choice of orbitals often changes a share by 10 to 60% of itself, and typically moves a centre by 0.1 eV, or by 0.3 for an early metal's d and 0.7 for a metal's p."}, "notes": ["Our DFT code projects the states on free atoms' orbitals, made orthogonal by Löwdin's method, and our own script averages over energy, so counts and shares are approximate.", "A shell's centre is the mean energy of the middle 80% of its filled states, over all its element's atoms, and its marks are the means around their 10% and 90% points. Its count includes its share of the bonds, so a formally empty shell has one too.", "Energies are from the Fermi level, and states are counted down to −17 eV. A shell may have gaps between its marks, so its centre is a mean and needn't be a level. Weight in a distant band can pull a mark far out, and the centre too.", "Densities of states are of both spins, and are converged to about 5%, except beside narrow peaks and in dips. Those at the Fermi level are averaged over about 0.1 eV, so beside a steep edge they take in its tail.", "The rest of the states lies in shells that aren't named, such as most elements' outer s, or in no orbital, as between the atoms. Most metals' empty p shells aren't projected on, so their neighbours' counts and shares take in part of that weight.", "The d shell of Y is wide enough to take in part of the neighbours' states, so its weight in the filled states and at the Fermi level can be too high.", "These states are calculated without spin–orbit coupling, which would split Bi 6p."], "caution": "The crystal's structure or ground state is in some doubt; see the notes after the results.", "structure": {"cell": {"a": 15.613, "b": 8.044, "c": 8.043}, "sites": [["Y", "4a", 0, 0, 0], ["Y", "16g", 0.1299, 0.1703, 0.3308], ["Al", "8f", 0, 0.1214, 0.6207], ["Bi", "8d", 0.2062, 0, 0]], "relaxed_in": "r²SCAN+rVV10", "starting_structure": "a calculated one from the Alexandria database"}, "values": {"filled_shells": {"Y 4d": {"electrons_per_atom": 2.0, "centre_eV": -1.92, "lower_mark_eV": -5.5, "upper_mark_eV": -0.5}, "Al 3p": {"electrons_per_atom": 2.6, "centre_eV": -1.64, "lower_mark_eV": -4.2, "upper_mark_eV": -0.7}, "Bi 6s": {"electrons_per_atom": 1.6, "centre_eV": -11.19, "lower_mark_eV": -11.5, "upper_mark_eV": -10.2}, "Bi 6p": {"electrons_per_atom": 3.8, "centre_eV": -2.7, "lower_mark_eV": -4.0, "upper_mark_eV": -1.3}}, "states_at_the_fermi_level_per_eV_per_atom": 0.33, "mean_states_per_eV_per_atom_in_ranges_from_the_fermi_level": {"−1.5 to 0 eV": 0.65, "−0.3 to 0 eV": 0.24, "0 to 0.3 eV": 0.84, "0 to 1.5 eV": 0.72}, "shares_at_the_fermi_level_percent": {"Y 4d": 85, "Al 3p": 6, "Bi 6p": 2, "the rest": 6}, "states_at_the_fermi_level_per_eV_per_atom_of_its_element": {"Y 4d": 0.51, "Al 3p": 0.093, "Bi 6s": 0.004, "Bi 6p": 0.03}}, "ground_state": {"method": "r²SCAN+rVV10", "program": "our DFT code", "energy_above_hull_meV_per_atom": 0, "magnetic_order": "ferromagnetic"}, "notes_on_the_results": {"notes": ["Within 1.5 eV of the Fermi level the density of states, per eV and atom and averaged over about 0.1 eV, is highest (1.23) at −0.75 eV. It stays above half of that from −1.43 to −0.58 eV. Within 1.5 eV of the Fermi level it is lowest (0.22) at −0.10 eV.", "The remaining notes are on the crystal's structure and ground state.", "DFT often gives a metal weak moments that the real one lacks, so this one's may not be real."]}, "run_times": {"this_property": ["Our DFT code, r²SCAN+rVV10 single point with density of states (18 atoms, 5×5×5 k-mesh, 648-point k-mesh for the density of states, spin-polarised): 1.7 min on 16 vCPUs (AMD EPYC)."]}}